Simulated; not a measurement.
{"formula": "PbI2", "space_group": "R-3m", "property": "band gap", "method": {"name": "HSE06, without phonons or spin–orbit coupling, but for the values that name the coupling", "program": "dft", "known_error": "In our tests on ten halides of Tl or Pb, HSE06 without spin–orbit coupling missed the measured gap by 0.3 eV on average, either way."}, "notes": ["The change that spin–orbit coupling makes to the gap is from HSE06 made self-consistent with it.", "In our tests on five halides of Tl or Pb, HSE06's gap with the coupling was 0.4 to 1.0 eV narrower than the measured one."], "structure": {"cell": {"a": 4.561, "c": 42.442}, "sites": [["Pb", "6c", 0, 0, 0.0831], ["I", "6c", 0, 0, 0.2059], ["I", "6c", 0, 0, 0.3721]], "relaxed_in": "r²SCAN+rVV10", "starting_structure": "a calculated one from the Materials Project"}, "values": {"band_gap_eV": 2.94, "gap_type": "direct", "valence_top_at": "Γ", "conduction_bottom_at": "Γ", "least_direct_gap_eV": 2.94, "band_gap_with_spin_orbit_eV": 2.06, "least_direct_gap_with_spin_orbit_eV": 2.06}, "measured": ["Measured on PbI2 (hexagonal, P-3m1): band gap 2.3 eV (300 K, direct).", "Measured on PbI2 (P-3m1): band gap 2.6 eV (300 K).", "Measured on PbI2 (P-3m1): band gap 2.5 eV (earlier measurements by other methods).", "Measured on PbI2 (P-3m1): band gap 2.55 eV (a direct gap, at about 4 K, from the exciton series).", "Measured on PbI2 (P-3m1): band gap 2.3 eV.", "Measured on PbI2 (hexagonal, P-3m1): band gap 2.57 eV."], "ground_state": {"method": "r²SCAN+rVV10", "program": "dft", "energy_above_hull_meV_per_atom": 0, "band_gap_eV": 2.59, "band_gap_with_spin_orbit_eV": 1.74, "magnetic_order": "none"}, "run_times": {"this_property": ["HSE06 single point with band energies (6 atoms, 49 k-points, bands at 4 k-points): 23 s on 16 vCPUs (Intel Xeon).", "HSE06 single point (6 atoms, 16 k-points): 6 s on 16 vCPUs (AMD EPYC).", "HSE06+SOC single point (6 atoms, 16 k-points): 50 s on 16 vCPUs (Intel Xeon).", "Together these used 21 vCPU-minutes."]}}